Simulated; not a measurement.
{"formula": "Ba2SrS3", "space_group": "P-3m1", "property": "band gap under pressure", "method": {"name": "r²SCAN+rVV10, from cells of slightly less and more volume with the shape and atoms relaxed, at 0 K", "program": "dft", "known_error": "In our tests of r²SCAN on nine mostly stiff crystals without moments, the gap's dE/d ln V was on average 1.0 eV from the measured one and its dE/dP 7 meV per GPa, though a soft crystal's error per GPa can be many times that."}, "notes": ["The remaining notes are on the crystal's structure and ground state.", "The gap in r²SCAN+rVV10 is typically 20 to 30% too narrow, by our tests."], "values": {"gap_slope_with_pressure_meV_per_GPa": -34.4, "gap_slope_with_log_volume_eV": 1.68, "least_direct_gap_slope_with_log_volume_eV": 2.08, "hydrostatic_bulk_modulus_GPa": 48.8}, "structure": {"cell": {"a": 4.427, "c": 10.878}, "sites": [["Ba", "2d", "1/3", "2/3", 0.3271], ["Sr", "1a", 0, 0, 0], ["S", "1b", 0, 0, 0.5], ["S", "2d", "1/3", "2/3", 0.8457]], "relaxed_in": "r²SCAN+rVV10", "starting_structure": "a calculated one from the Open Quantum Materials Database"}, "ground_state": {"method": "r²SCAN+rVV10", "program": "dft", "energy_above_hull_meV_per_atom": 12, "band_gap_eV": 2.54, "magnetic_order": "none"}, "notes_on_the_results": {"notes": ["With 2% less and more volume (steps of 0.02 in ln V), and the shape and atoms relaxed, the pressure changes by +1.02 and −0.93 GPa, which is a bulk modulus of 48.8 GPa. Each 1% of volume changes a by 0.34% and c by 0.31%.", "The r²SCAN+rVV10 gap changes by −34 meV when squeezed and by +33 meV when stretched, so dE/d ln V is 1.68 eV and dE/dP is −34.4 meV per GPa.", "The least direct gap changes by −43 meV when squeezed and by +40 meV when stretched, so its dE/d ln V is 2.08 eV and its dE/dP is −42.6 meV per GPa."]}, "run_times": {"this_property": ["r²SCAN+rVV10 relaxation in a fixed cell, 5 runs (6 atoms, 243 k-points): from 5 s to 7 s (both of those: 1 step) on 16 vCPUs (AMD EPYC), summing to 29 s.", "r²SCAN+rVV10 single point with band energies, 3 runs (6 atoms, bands at 34 k-points): from 7 s (81 k-points) to 10 s (75 k-points) on 4 vCPUs, summing to 25 s.", "Together these used 9.4 vCPU-minutes."]}}